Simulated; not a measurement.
{"formula": "Co17Ni12", "space_group": "I-43m", "property": "magnetocrystalline anisotropy and orbital moments", "method": {"name": "r²SCAN with spin–orbit coupling, by second variation with a local stand-in for r²SCAN's exchange–correlation kernel in the spins' response", "program": "dft", "known_error": "We haven't tested its orbital moments against measurements."}, "notes": ["Orbital moments are means over a site's atoms, within atomic spheres, in second variation, and positive where parallel to the atom's spin.", "The finest k-mesh has 125 points, with 173 empty bands and a smearing of 0.1 eV.", "An element's sites are numbered as they come in the structure.", "The remaining notes are on the crystal's structure and ground state.", "r²SCAN puts the magnetic metals Cr, Fe and Co too low in energy beside many of their compounds, so one that has been made can seem unstable, most of all where that element is among its competing phases.", "r²SCAN can give a metal moments that are too large, or that the real one lacks, and can choose the wrong order."], "values": {"anisotropy_constant_MJ_per_m3": null, "spin_magnetisation_T": 1.49, "orbital_moments_μB": {"spins along a": {"Co1": 0.094, "Co2": 0.083, "Co3": 0.066, "Ni": 0.048}}}, "structure": {"cell": {"a": 8.567}, "sites": [["Co", "2a", 0, 0, 0], ["Co", "8c", 0.174, 0.174, 0.174], ["Co", "24g", 0.0915, 0.0915, 0.7181], ["Ni", "24g", 0.1414, 0.1414, 0.4588]], "relaxed_in": "r²SCAN", "starting_structure": "a calculated one from the Open Quantum Materials Database"}, "ground_state": {"method": "r²SCAN", "program": "dft", "energy_above_hull_meV_per_atom": 100, "magnetic_order": "ferromagnetic"}, "notes_on_the_results": {"notes": ["Spin–orbit coupling is added to the collinear state by second variation. In r²SCAN the spin moments within atomic spheres are Co1 2.04, Co2 1.99, Co3 1.97, Ni 0.79 μB.", "The crystal and its order are cubic, so to second order in the coupling no direction is favoured. The fourth-order constant that is left isn't calculated. In a metal it is usually some hundredths of a MJ/m³, but can be much more where an atom has a large orbital moment."]}, "run_times": {"this_property": ["r²SCAN single point with force-theorem magnetic anisotropy (29 atoms, 5×5×5 k-mesh, spin-polarised): 3.5 min on 16 vCPUs (Intel Xeon)."]}}